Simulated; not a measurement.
{"formula": "PtN2Se2", "space_group": "C2/m", "property": "orbital make-up of the electronic states", "method": {"name": "r²SCAN+rVV10, with Löwdin's projections of the states", "program": "our DFT code", "known_error": "In our tests on 61 crystals, our DFT code and VASP agreed within 0.05 eV on a centre and 1 point on a share nine times in ten, but another choice of orbitals often changes a share by 10 to 60% of itself, and typically moves a centre by 0.1 eV, or by 0.3 for an early metal's d and 0.7 for a metal's p."}, "notes": ["Our DFT code projects the states on free atoms' orbitals, made orthogonal by Löwdin's method, and our own script averages over energy, so counts and shares are approximate.", "A shell's centre is the mean energy of the middle 80% of its filled states, over all its element's atoms, and its marks are the means around their 10% and 90% points. Its count includes its share of the bonds, so a formally empty shell has one too.", "What a shell has below the lowest energy that is counted, as in the 2s bands of N, O and F, is left out, so its count can be short.", "Energies are from the valence-band top, and states are counted down to −12 eV. A shell may have gaps between its marks, so its centre is a mean and needn't be a level. Weight in a distant band can pull a mark far out, and the centre too.", "The shares of the highest filled and the lowest empty state are means over any states that are degenerate with them. Those within 0.3 eV can differ, since a flatter band nearby can outweigh that state.", "The rest of the states lies in shells that aren't named, such as most elements' outer s, or in no orbital, as between the atoms. Most metals' empty p shells aren't projected on, so their neighbours' counts and shares take in part of that weight.", "These states are calculated without spin–orbit coupling, which would split Pt 5d and Se 4p.", "The remaining notes are on the crystal's structure and ground state.", "The gap in r²SCAN+rVV10 is typically 20 to 30% too narrow, by our tests.", "With spin–orbit coupling a gap in r²SCAN+rVV10 is usually too narrow, so it needn't be nearer the real one than the gap without."], "structure": {"cell": {"a": 6.392, "b": 3.684, "c": 9.407, "beta": 97.41}, "sites": [["Pt", "2a", 0, 0, 0], ["N", "4i", 0.0497, 0, 0.4568], ["Se", "4i", 0.36, 0, 0.1417]], "relaxed_in": "r²SCAN+rVV10", "starting_structure": "a calculated one from the Alexandria database"}, "values": {"filled_shells": {"Pt 5d": {"electrons_per_atom": 8.4, "centre_eV": -3.5, "lower_mark_eV": -5.3, "upper_mark_eV": -1.3}, "N 2p": {"electrons_per_atom": 3.0, "centre_eV": -6.25, "lower_mark_eV": -8.1, "upper_mark_eV": -5.0}, "Se 4p": {"electrons_per_atom": 4.3, "centre_eV": -2.72, "lower_mark_eV": -5.5, "upper_mark_eV": -0.3}}, "shares_within_0.3_eV_of_the_valence_band_top_percent": {"Se 4p": 85, "Pt 5d": 12, "N 2p": 1, "the rest": 2}, "shares_within_0.3_eV_of_the_conduction_band_bottom_percent": {"Se 4p": 60, "Pt 5d": 31, "N 2p": 2, "the rest": 7}, "shares_of_the_highest_filled_state_percent": {"Se 4p": 96, "Pt 5d": 2, "the rest": 2}, "shares_of_the_lowest_empty_state_percent": {"Se 4p": 58, "Pt 5d": 32, "N 2p": 4, "the rest": 6}}, "ground_state": {"method": "r²SCAN+rVV10", "program": "our DFT code", "energy_above_hull_meV_per_atom": 23, "magnetic_order": "none"}, "run_times": {"this_property": ["Our DFT code, r²SCAN+rVV10 single point with density of states (5 atoms, 192 k-points, 1,944-point k-mesh for the density of states): 12 s on 16 vCPUs (AMD EPYC)."]}}